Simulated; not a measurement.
{"formula": "Ag3Mg2USe6", "space_group": "C2/m", "property": "magnetic ground state among collinear orders", "method": {"name": "r²SCAN", "program": "dft", "known_error": "On compounds of Ce, Yb and the actinides in our tests, it told rightly whether a magnet has a net moment or is an antiferromagnet in 29 of 41, and gave moments to 30 of 43 that have no magnetic order. Its competing phases and elements may have used any of our builds. Put on one zero, their energies agreed within 0.13 meV per atom in nine of ten, but about one magnetic run in fifty ended in another state."}, "notes": ["The moments are spins alone, and a site's is that within a sphere whose radius is about 0.4 of its atom's shortest bond.", "A label such as Se1 counts that element's sites, in the structure's order.", "The values with spin–orbit coupling rest on a further run, with no atom moved and the spins started along c. All the others leave it out. A small change in an actinide's spin doesn't show that the coupling matters little.", "A partly filled 5f shell has several states in r²SCAN, and a calculation can end in one that is up to 0.1 eV per atom above the lowest, with another gap and another ranking of the magnetic orders.", "The moments on uranium are the spins alone, without the orbital moment, which opposes the spin and is usually as large or larger. The real moments on uranium, and their order, may be quite different, or they may vanish.", "r²SCAN puts the filled 5f levels of uranium too high and the empty ones too low, so the real gap may be much wider than r²SCAN's."], "caution": "Some of these results are doubtful; see the notes after them.", "values": {"magnetic_order": "antiferromagnetic", "kind_of_order_is_decided_in_this_method": true, "net_moment_μB_per_formula_unit": 0.0, "site_moments_μB": {"U": [1.47, -1.47], "Se1": [0.05, -0.05], "Se2": [0.05, -0.05]}, "with_spin_orbit": {"sizes_of_spin_moments_μB": {"U": 1.32}}, "without_it_on_the_same_k_points": {"sizes_of_spin_moments_μB": {"U": 1.47}}, "list_of_orders": [{"order": "the ground state's order (spins opposed in none of the U–U pairs at 6.83 Å, half at 6.90 Å and all at 6.91 Å)", "energy_meV_per_magnetic_atom": -5.6}, {"order": "spins opposed in all of the U–U pairs at 6.83 Å, all at 6.90 Å and none at 6.91 Å", "energy_meV_per_magnetic_atom": -5.4}, {"order": "spins opposed in all of the U–U pairs at 6.83 Å, none at 6.90 Å and none at 6.91 Å", "energy_meV_per_magnetic_atom": -4.5}, {"order": "spins opposed in all of the U–U pairs at 6.83 Å, half at 6.90 Å and all at 6.91 Å", "energy_meV_per_magnetic_atom": -3.4}, {"order": "parallel spins", "energy_meV_per_magnetic_atom": 0}]}, "structure": {"cell": {"a": 6.915, "b": 11.931, "c": 6.829, "beta": 108.2}, "sites": [["Ag", "2a", 0, 0, 0], ["Ag", "4g", 0, 0.3498, 0], ["Mg", "4h", 0, 0.1701, 0.5], ["U", "2d", 0, 0.5, 0.5], ["Se", "4i", 0.2298, 0, 0.7283], ["Se", "8j", 0.2409, 0.3311, 0.74]], "relaxed_in": "r²SCAN", "starting_structure": "a calculated one from the Alexandria database"}, "ground_state": {"method": "r²SCAN", "program": "dft", "energy_above_hull_meV_per_atom": 24}, "notes_on_the_results": {"notes": ["By their coarse meshes of k-points, the list's energies can be several meV off.", "Spins are parallel out to 6.83 Å, and opposed in half of the U–U pairs at 6.90 Å and in all at 6.91 Å. The spins form alternating (110) layers, 5.8 Å apart. With its spins parallel, the net moment is 1.00 μB per formula unit, which counts the spin outside the spheres too.", "This is the lowest state found from seven collinear starts. The list's distances and energies, per U, are from rougher runs with fewer k-points, on the structure relaxed from parallel spins. With the full k-points, and relaxed only where that promised a gain, this state lies 5.6 meV per U below parallel spins. Relaxing this order promised next to no gain, so its structure is the one to which the parallel start relaxed. The list leaves out further states, from −3.1 up."]}}